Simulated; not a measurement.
{"formula": "Rb2TlPuO6", "space_group": "I4/mmm", "property": "refractive index and optical absorption", "method": {"name": "r²SCAN by independent particles, moved to HSE06's gap, without excitons, local fields, phonons or spin–orbit coupling", "program": "dft", "known_error": "We have no test on magnets, and in our tests on 54 other crystals with direct gaps over 1.2 eV, it missed the refractive index measured below the gap by 3% on average."}, "notes": ["In a magnet one shift for all transitions is crude, and those within an ion's own shell, which colour many such crystals, are missing. With Tl and Pu, spin–orbit coupling could lower the edge by anything from almost nothing to about 1.2 eV, and no value from this spectrum is corrected for that. If p, d or f levels of Tl and Pu form a band edge, spin–orbit coupling mixes them, which can brighten a weak or forbidden transition, though not one that parity forbids. r²SCAN misplaces the f levels of Pu, so the transitions from or to them are unreliable.", "Spin–orbit coupling, which is left out, splits a partly filled f shell, and may change the gap and this spectrum markedly.", "The onsets share the error of HSE06's gap. We have no test on such magnets, and in our tests on four magnetic dioxides of actinides HSE06 missed the measured gap by 0.3 eV on average.", "The remaining notes are on the crystal's structure and ground state.", "A partly filled 5f shell has several states in r²SCAN, and a calculation can end in one that is up to 0.1 eV per atom above the lowest, with another gap and another ranking of the magnetic orders.", "r²SCAN puts the filled 5f levels of plutonium too high and the empty ones too low, so the real gap may be much wider than r²SCAN's, as it was by 1.5 to 2 eV in our tests of three dioxides.", "With spin–orbit coupling a gap in r²SCAN is usually too narrow, so it needn't be nearer the real one than the gap without.", "r²SCAN can choose the wrong magnetic order, or give one to a crystal that really has none."], "caution": "The crystal's structure or ground state is in some doubt; see the notes after the results.", "structure": {"cell": {"a": 6.263, "c": 8.439}, "sites": [["Rb", "4d", 0, 0.5, 0.25], ["Tl", "2a", 0, 0, 0], ["Pu", "2b", 0, 0, 0.5], ["O", "4e", 0, 0, 0.2371], ["O", "8h", 0.285, 0.285, 0]], "relaxed_in": "r²SCAN", "starting_structure": "a calculated one from the Alexandria database"}, "values": {"refractive_index_at_long_wavelengths": 2.12, "electronic_permittivity": 4.52, "refractive_index_at_589_nm": 2.23, "refractive_index_at_589_nm_by_polarisation": {"across c": 2.21, "along c": 2.27}, "birefringence_at_long_wavelengths": 0.032, "birefringence_at_589_nm": 0.067, "abbe_number": 13, "onset_of_direct_absorption_at_1_per_μm_eV": 3.27, "onset_above_band_gap_eV": 0.41, "onset_of_direct_absorption_at_10_per_μm_eV": 3.44, "direct_absorption_at_589_nm_per_μm": 0, "efficiency_of_an_ideal_solar_cell_0.5_μm_thick_by_direct_absorption_percent": 3.0}, "ground_state": {"method": "r²SCAN", "program": "dft", "energy_above_hull_meV_per_atom": 1, "magnetic_order": "antiferromagnetic"}, "notes_on_the_results": {"notes": ["Every transition is moved up by 1.24 eV, which makes the least direct gap 2.86 eV, as in HSE06. That is also its band gap.", "The transition across r²SCAN's least direct gap is forbidden or nearly so: its Kane energy 2|p|²/m is under 0.01 eV. The first transition at that point whose mean Kane energy is 1 eV or more lies 2.52 eV higher.", "Direct absorption that is under 1 per μm, but can still matter in a thick piece, begins at the least direct gap of 2.86 eV.", "The polarisations' onsets lie close together: their spread, from where one reaches 1 per μm to where all do, is 0.03 eV.", "Up to 10 eV, the mean ε₂, smoothed by 0.1 eV, has peaks of 4.6 at 4.0 eV, 2.3 at 4.8 eV, 7.4 at 6.9 eV and 2.2 at 8.9 eV.", "Sunlight (AM1.5G) offers 2.7 mA/cm² above the band gap of 2.86 eV, of which a film 500 nm thick on a mirror, with no reflection at its front, absorbs 1.3. With only the radiative loss of a perfect absorber with that gap, a film's efficiency would be 3.0%.", "The remaining notes are on the crystal's structure and ground state.", "The ground state's moments on plutonium are the spins alone, without the orbital moments that spin–orbit coupling brings. The real moments on plutonium, and their order, may be quite different, or they may vanish."]}, "run_times": {"this_property": ["HSE06 single point with band energies, 2 runs (20 atoms, 32 k-points, bands at 1 k-point, spin-polarised): 3.2 to 3.9 min each on 16 vCPUs (Intel Xeon).", "PBEsol+U single point, 2 runs (20 atoms, 8 k-points, spin-polarised): 8 to 11 s each on 4 vCPUs (Intel Xeon).", "PBEsol+U search for the lowest filling of the orbitals (20 atoms, 8 k-points, spin-polarised, light settings): 11 s on 4 vCPUs (Intel Xeon).", "r²SCAN single point with independent-particle optics, 2 runs (20 atoms, 108 k-points, spin-polarised): 30 s (1 k-point for the optics, 55 empty bands) and 5.1 min (92 empty bands, k·p interpolation between the k-points) on 16 vCPUs (Intel Xeon).", "Together these used 3.4 vCPU-hours."]}}